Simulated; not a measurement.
{"formula": "Ba4Y2Cu6O13", "space_group": "Fmmm", "property": "orbital make-up of the electronic states", "method": {"name": "r²SCAN+U (U = 3 eV on Cu), with Löwdin's projections of the states", "program": "our DFT code", "known_error": "In our tests on eleven compounds of Cr to Ni, VASP's U, which acts on other orbitals than our DFT code's, gave the d states 1 to 9 points more of the valence edge, in one made the lowest empty state another band's, and moved the d states' centre up by up to 0.4 eV and the anion's p down by up to 0.6 in the five where those were compared, while another choice of orbitals often changes a share by 10 to 60% of itself."}, "notes": ["Our DFT code projects the states on free atoms' orbitals, made orthogonal by Löwdin's method, and our own script averages over energy, so counts and shares are approximate.", "A shell's centre is the mean energy of the middle 80% of its filled states, over all its element's atoms, and its marks are the means around their 10% and 90% points. Its count includes its share of the bonds, so a formally empty shell has one too.", "What a shell has below the lowest energy that is counted, as in the 2s bands of N, O and F, is left out, so its count can be short.", "Energies are from the valence-band top, and states are counted down to −12 eV, or −17 for Ba 5p. A shell may have gaps between its marks, so its centre is a mean and needn't be a level. Weight in a distant band can pull a mark far out, and the centre too.", "The U lowers the filled states of the shell that it acts on and raises the empty ones, so these figures depend on its size.", "The shares of the highest filled and the lowest empty state are means over any states that are degenerate with them. Those within 0.3 eV can differ, since a flatter band nearby can outweigh that state.", "The rest of the states lies in shells that aren't named, such as most elements' outer s, or in no orbital, as between the atoms. Most metals' empty p shells aren't projected on, so their neighbours' counts and shares take in part of that weight.", "The empty d shell of Ba is projected on for the shares, and not for the counts.", "The d shells of Ba and Y are wide enough to take in part of the neighbours' states, so their weight in the filled states can be too high.", "These states are calculated without spin–orbit coupling, which would split Ba 5p.", "The remaining notes are on the crystal's structure and ground state.", "In our tests on ten oxides and oxychlorides of divalent Cu, the gap in r²SCAN with a U missed measured ones by 0.4 eV on average, and was from 1.0 too narrow to 0.4 too wide.", "r²SCAN+U can choose the wrong magnetic order, or give one to a crystal that really has none."], "caution": "The crystal's structure or ground state is in some doubt; see the notes after the results.", "values": {"filled_shells": {"Ba 5p": {"electrons_per_atom": 5.9, "centre_eV": -11.11, "lower_mark_eV": -11.4, "upper_mark_eV": -10.0}, "Y 4d": {"electrons_per_atom": 1.2, "centre_eV": -3.26, "lower_mark_eV": -5.7, "upper_mark_eV": -1.5}, "Cu 3d": {"electrons_per_atom": 9.2, "centre_eV": -3.71, "lower_mark_eV": -5.3, "upper_mark_eV": -1.4}, "O 2p": {"electrons_per_atom": 5.2, "centre_eV": -2.4, "lower_mark_eV": -5.2, "upper_mark_eV": -0.7}}, "shares_within_0.3_eV_of_the_valence_band_top_percent": {"O 2p": 73, "Cu 3d": 21, "Ba 5d": 1, "the rest": 4}, "shares_within_0.3_eV_of_the_conduction_band_bottom_percent": {"Cu 3d": 44, "O 2p": 40, "Ba 5d": 5, "the rest": 10}, "shares_of_the_highest_filled_state_percent": {"O 2p": 74, "Cu 3d": 21, "Ba 5d": 1, "Y 4d": 1, "the rest": 3}, "shares_of_the_lowest_empty_state_percent": {"Cu 3d": 40, "O 2p": 40, "Ba 5d": 9, "the rest": 11}}, "structure": {"cell": {"a": 7.668, "b": 7.815, "c": 23.596}, "sites": [["Ba", "16n", 0.2415, 0, 0.0963], ["Y", "8d", 0.25, 0, 0.25], ["Cu", "8h", 0, 0.24, 0], ["Cu", "16m", 0, 0.2484, 0.3192], ["O", "4a", 0, 0, 0], ["O", "8i", 0, 0, 0.1878], ["O", "8i", 0, 0, 0.3091], ["O", "16j", 0.25, 0.25, 0.1897], ["O", "16m", 0, 0.2253, 0.4238]], "relaxed_in": "r²SCAN+U (U = 3 eV on Cu)", "starting_structure": "a calculated one from the Alexandria database"}, "ground_state": {"method": "r²SCAN+U", "program": "our DFT code", "energy_above_hull_meV_per_atom": 12, "magnetic_order": "antiferromagnetic"}, "notes_on_the_results": {"notes": ["The highest energy at which Ba 5p holds most of the states is −10.61 eV, and the next band begins 3.75 eV above that.", "The remaining notes are on the crystal's structure and ground state.", "The electrons with a U may settle in several states, and this is the lowest that a search found in this cell."]}, "run_times": {"this_property": ["Our DFT code, r²SCAN+U single point with density of states, 2 runs (25 atoms, 5×5×5 k-mesh, 11×11×11 k-mesh for the density of states, spin-polarised): 9.4 to 11 min each on 16 vCPUs (AMD EPYC).", "Of these, the runs added for the analysis of the shells (methods run: r²SCAN+U) used 2.9 vCPU-hours.", "Of these, the runs added for the analysis of the band edges (methods run: r²SCAN+U) used 2.5 vCPU-hours.", "A calculation may also rest on runs that weren't added for it."]}}